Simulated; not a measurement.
{"formula": "LiEuSiO4", "space_group": "P2_1/c", "property": "Mössbauer parameters", "of": {"nucleus": "151Eu"}, "method": {"name": "r²SCAN", "program": "dft", "known_error": "In our tests its isomer shifts missed 26 measured ones by 1.3 mm/s on average, of a range of 14."}, "notes": ["The parameters are for atoms at rest. Velocities are for the γ ray of 21.54 keV. The coupling is eQVzz, for the ground level's tabulated quadrupole moment Q of +903 mb (Stone, IAEA, INDC(NDS)-0833, 2021).", "The isomer shift is against EuF₃, from the density at the nucleus by a straight line that is fitted to the measured shifts of 26 sites. It spreads the shifts of Eu(II) about half as widely again as they are measured. For Eu(III) it has held only in oxides and a fluoride. Beside Cl and Br, r²SCAN left that ion partly divalent, and its shift 4 mm/s too low. We haven't compared this nucleus's calculated couplings with measured ones.", "Spin–orbit coupling is left out, which can move the gradients at and beside Eu. In our tests it moved some heavy elements' by next to nothing, and Bi's in Bi₂Se₃ by over half.", "The gradients are those of the magnetic state, whose order, uneven filling of the orbitals or slight distortion can give a site a gradient or an asymmetry that the structure's symmetry forbids.", "The line was fitted to shifts from −13.6 to +0.8 mm/s, so one outside that range may be further off.", "The remaining notes are on the crystal's structure and ground state.", "r²SCAN puts Eu's filled 4f levels too high, which narrows the gap of a compound of divalent Eu or closes it, and its volume can be 5% too small. It also binds trivalent Eu too weakly, by about 0.6 eV for each Eu atom beyond its usual error, in our test against measurement.", "Beside the open 4f shell of trivalent Ce, Eu or Yb, the gap in r²SCAN usually opens at the 4f levels, and was 4 to 8 times too narrow in our tests on five oxides.", "r²SCAN can choose the wrong magnetic order, or give one to a crystal that really has none."], "caution": "The crystal's structure or ground state is in some doubt; see the notes after the results.", "structure": {"cell": {"a": 5.488, "b": 6.252, "c": 10.972, "beta": 112.92}, "sites": [["Li", "4e", 0.0729, 0.1341, 0.4289], ["Eu", "4e", 0.449, 0.6211, 0.6501], ["Si", "4e", 0.0899, 0.6521, 0.3577], ["O", "4e", 0.1759, 0.6624, 0.9709], ["O", "4e", 0.2195, 0.0673, 0.9429], ["O", "4e", 0.2313, 0.6609, 0.251], ["O", "4e", 0.229, 0.1399, 0.2218]], "relaxed_in": "r²SCAN", "starting_structure": "a guess, made by putting other elements into another crystal's structure, and relaxing or resizing it with learned potentials"}, "values": {"sites": {"Eu": {"isomer_shift_mm_per_s": 1.5, "quadrupole_coupling_mm_per_s": null}}}, "ground_state": {"method": "r²SCAN", "program": "dft", "energy_above_hull_meV_per_atom": 5, "magnetic_order": "ferromagnetic", "kind_of_order_is_decided_in_this_method": false}, "notes_on_the_results": {"notes": ["At Eu the calculation gives a quadrupole coupling eQVzz of +11.15 mm/s, from Vzz = +8.87 at 74° to its shortest bond (to O) and η = 0.17, with Vzz in 10²¹ V/m².", "No quadrupole coupling is given as a value, since the f shell isn't half full, and this calculation can't be relied on for which of its orbitals are filled.", "No hyperfine field is given, since in our tests at Eu and Gd its contact part was 3 to 8 times the whole measured field.", "The remaining notes are on the crystal's structure and ground state.", "Learned potentials relaxed some other structures of this formula and put them higher, and DFT didn't calculate them, so one may still be lower.", "Its Eu has a moment of about 6 μB, which marks it as trivalent, or nearly so. The real trivalent ion has no moment in its ground state, since its orbital moment, which is left out here, cancels its spin. r²SCAN also puts its one empty majority-spin 4f level at or just above the Fermi level, which closes any real gap or makes it far too narrow.", "The magnetic order is undecided, since the lowest states are too close to rank with confidence.", "The gap depends on the order: in r²SCAN and on the same k-points, another state, with opposed spins and no net moment, has a gap that is 0.05 eV wider."]}, "run_times": {"this_property": ["r²SCAN single point with electric field gradients (28 atoms, 126 k-points, spin-polarised): 1.8 min on 16 vCPUs (Intel Xeon)."]}}